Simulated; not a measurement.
{"formula": "CsNO2", "space_group": "P3_121", "property": "point defect", "of": {"defect": "interstitial O"}, "method": {"name": "HSE06 supercell at one k-point, with the atoms held where r²SCAN left them after a search in PBEsol, and corrected for its size", "program": "VASP 6.6.1, with our DFT code for the band gap and the permittivities, and pydefect 0.10.1 for the correction"}, "notes": ["Charges from 0 to −2 were calculated, in a supercell of 48 atoms whose images lie 9.9 Å apart. There, at one mean-value k-point, away from Γ, VASP relaxed ten defect structures with PBEsol, and then, with r²SCAN, the best at each charge that the defect held. A relaxation stops, often at its first step in the second functional, once it is predicted to gain under 4 meV more in the first or 8 meV in the second, and that gain is counted. One that runs out of steps may have up to 50 meV left. The size correction (after Kumagai and Oba) uses a static permittivity of 6.1 to 6.8 by axis.", "Only its likeliest places were calculated, so a lower one may have been missed. Only the nearest neighbours are listed, so longer bonds may be left out.", "The remaining notes are on the crystal's structure and ground state.", "The gap in r²SCAN is typically 20 to 30% too narrow, by our tests."], "caution": "Some of these results are doubtful; see the notes after them.", "structure": {"cell": {"a": 5.934, "c": 7.889}, "sites": [["Cs", "3a", 0.303, 0, "1/3"], ["N", "3b", 0.3166, 0, "5/6"], ["O", "6c", 0.1087, 0.4847, 0.0524]], "relaxed_in": "r²SCAN", "starting_structure": "a calculated one from the Materials Project"}, "values": {"host_band_gap_eV": 4.29, "stable_charges": null, "transition_levels": [{"charges": "0/-2", "above_valence_band_eV": null, "below_conduction_band_eV": null}]}, "ground_state": {"method": "r²SCAN", "program": "our DFT code", "energy_above_hull_meV_per_atom": 0, "magnetic_order": "none"}, "notes_on_the_results": {"notes": ["VASP then ran HSE06 on three of the defect's structures and on the perfect cell, with the atoms held. Those are the states that were stable in r²SCAN or might become so, and the hybrid hasn't tested any other charge. The valence-band top is the perfect cell's highest level, moved by r²SCAN's step from its k-point to the true top, and the gap of 4.3 eV is HSE06's by our DFT code.", "The study in r²SCAN has these doubts. At a charge of −1 the search missed a lower structure, that of the next charge, so its energy and levels aren't settled. The hybrid ran only on its structures, so a level beside a charge of −1 isn't settled here either.", "As the Fermi level rises through the gap, the defect's charge seems to go from 0 to −2. (0/−2) isn't settled, and came out 3.35 eV above the valence-band top and 0.94 eV below the conduction-band bottom. It takes more than one electron at once, but there the charge −1 lies 0.02 eV higher, so near that a negative U isn't shown. No positive state was found to be stable in the gap.", "Counting from the valence-band top, the study from r²SCAN's energies, in the same gap, has (0/−2) at 3.07 eV. Not all of that study's levels are settled.", "At a charge of −2, it has 1 N at 1.37 Å. At a charge of 0, it has 1 N at 1.36 Å and 1 O at 1.38 Å.", "At a charge of −2, HSE06 leaves a force of 1.9 eV/Å, net of any in the perfect cell, on an atom, so that state might gain up to some tenths of an eV by relaxing.", "No run was made at a positive charge, since the search stops where PBEsol shows no level of the defect's own for more holes, so such a state isn't ruled out. Not every starting structure settled in the search for a distortion that traps a hole at a charge of −2, so a lower state at a charge of −1 may have been missed.", "HSE06 often makes so wide a gap too narrow, by a few tenths of an eV or, in the widest, by over 2 eV, so levels may lie further from one edge or both than is given, and one just inside the true gap may be missed."], "on_the_method": {"known_error": "This sort of defect wasn't checked systematically, but donors' levels deeper than 0.1 eV were 0.3 eV from measured ones on average, and anion vacancies' 0.5 eV."}}, "run_times": {"this_property": ["Our DFT code, r²SCAN single point (12 atoms, 36 k-points): 9 s on 4 vCPUs (Intel Xeon).", "Our DFT code, HSE06 single point with band energies (12 atoms, 36 k-points, bands at 3 k-points): 27 s on 16 vCPUs (AMD EPYC).", "Our DFT code, r²SCAN single point with band energies (12 atoms, 100 k-points, bands at 4 k-points): 20 s on 4 vCPUs (Intel Xeon).", "Our DFT code, r²SCAN DFPT Γ-point phonons, permittivity and Born charges with their ground state (12 atoms, 100 k-points, further k-points of its own for the field's response): 17 s on 16 vCPUs (AMD EPYC).", "pydefect, finite-size charge corrections, 10 runs: 2 to 3 s each on 4 vCPUs, summing to 21 s.", "Its runs, timed or not, include those on the perfect crystal, and the semilocal search for the defect's structures."]}}